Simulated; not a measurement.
{"material": "amorphous Si₇₁P₁₈Y₁₁ oxide", "nominal_atomic_percent": {"O": 67.05, "P": 5.93, "Si": 23.39, "Y": 3.62}, "how_its_cells_were_made": "The learned potential PET-MAD-S 1.6 cooled 6 melts of about 101 atoms (starting temperature 4100 to 4400 K) at 90 to 98 K/ps, with its pressure corrected to DFT's, to 45% of their starting temperature, and then to 300 K in a few ps. VASP, in r²SCAN+rVV10 without spin, then relaxed each glass's atoms and volume at 0 K. Springs kept the hot anions from pairing. So fast a quench leaves more disorder than a real glass has, and the composition may really crystallise or unmix.", "cell": "Number 2 of 6. One cell's values scatter about the glass's.", "atoms_in_the_cell": {"O": 69, "P": 6, "Si": 24, "Y": 4}, "structure": {"method": "A learned potential's quench, last relaxed in r²SCAN+rVV10 by our DFT code.", "cubic_cell_side_angstrom": 11.126, "positions_angstrom": {"O": [[10.78, 7.39, 8.58], [3.74, 7.86, 2.22], [3.28, 3.47, 4.67], [0.95, 0.28, 2.15], [3.43, 9.48, 9.54], [4.39, 4.43, 7.57], [6.54, 5.44, 1.05], [5.92, 0.04, 5.1], [6.04, 8.84, 6.21], [7.43, 5.16, 3.38], [0.34, 5.08, 1.32], [10.23, 10.3, 9.3], [5.08, 6.37, 5.68], [6.71, 4.43, 6.14], [1.5, 6.54, 10.48], [10.58, 3.74, 3.37], [7.08, 6.55, 10.18], [0.61, 7.81, 5.55], [9.99, 0.49, 0.4], [0.79, 10.29, 4.51], [7.72, 2.48, 7.39], [1.21, 1.79, 4.27], [0.95, 9.37, 0.29], [9.99, 0.81, 3.72], [10.9, 4.93, 7.91], [8.06, 9.95, 11.07], [1.2, 0.45, 8.33], [4.7, 5.46, 10.45], [6.62, 0.59, 1.23], [8.59, 7.57, 2.92], [10.52, 7.35, 0.82], [4.79, 4.5, 2.81], [4.4, 10.14, 3.21], [5.05, 1.49, 3.02], [2.29, 8.75, 7.17], [2.17, 3.59, 2.37], [0.03, 2.52, 1.23], [0.6, 4.52, 5.41], [7.6, 6.99, 5.27], [7.68, 8.35, 8.53], [9.61, 9.0, 4.68], [10.19, 9.39, 2.27], [9.32, 3.76, 5.61], [7.58, 10.96, 7.07], [10.15, 5.52, 10.19], [3.46, 0.8, 4.98], [8.67, 5.98, 8.27], [3.65, 1.01, 9.25], [5.66, 10.71, 10.17], [5.85, 7.98, 3.68], [2.62, 5.83, 3.48], [7.41, 2.3, 4.72], [6.8, 2.98, 1.99], [2.38, 6.33, 6.57], [2.15, 2.35, 6.69], [1.45, 1.01, 10.77], [6.27, 6.29, 7.91], [7.92, 10.0, 3.14], [1.19, 7.95, 2.67], [6.64, 4.02, 10.02], [4.65, 2.38, 0.44], [8.26, 0.87, 9.46], [2.19, 3.04, 9.24], [2.89, 8.05, 4.76], [5.02, 10.73, 7.64], [10.84, 9.87, 6.87], [9.8, 5.83, 4.4], [9.89, 1.08, 7.46], [5.87, 9.14, 1.23]], "P": [[6.19, 5.31, 10.66], [7.45, 6.93, 8.67], [2.1, 7.72, 6.11], [10.41, 4.43, 4.76], [10.23, 6.0, 8.7], [9.05, 9.03, 3.23]], "Si": [[2.51, 2.1, 5.19], [5.52, 5.29, 6.83], [0.37, 0.99, 0.82], [6.15, 10.41, 6.55], [2.05, 1.43, 9.33], [6.34, 4.52, 2.37], [0.27, 8.55, 1.45], [10.86, 11.03, 7.97], [4.4, 10.64, 9.14], [6.53, 10.31, 0.33], [5.62, 1.87, 1.54], [8.32, 6.36, 3.99], [5.01, 8.8, 2.56], [0.16, 6.11, 0.11], [4.69, 0.33, 4.09], [0.57, 3.72, 2.1], [6.07, 7.58, 5.23], [11.06, 9.28, 5.41], [3.24, 4.36, 3.32], [8.31, 1.06, 7.85], [0.43, 0.52, 3.67], [2.59, 7.42, 3.25], [9.13, 10.93, 10.34], [7.75, 3.23, 5.94]], "Y": [[1.56, 8.47, 9.49], [1.85, 4.35, 7.32], [8.05, 1.11, 3.16], [4.44, 3.33, 9.61]]}}, "density": {"method": "The volume that VASP's r²SCAN+rVV10 gave after the learned potential's quench.", "known_error": "It was 4% from the measured density (root mean square) in 45 oxide glasses and dense films.", "g_per_cm3": 2.8}, "thermal_conductivity": {"method": "Calculated by the harmonic theory of Allen and Feldman, in r²SCAN+rVV10 without spin, by our plane-wave PAW DFT code. That relaxed the cell's atoms again at its volume, to 0.003 eV/Å, and found its force constants by perturbation theory, at 500 eV and Γ. They were interpolated to 4×4×4 wavevectors, with the long-ranged forces of the Born charges. A mode's diffusivity sums its couplings to the others by the heat flux, and we gave that sum's delta function a Gaussian's standard deviation of 1.4 meV, which is four spacings of the lower half of the modes. The modes have Bose–Einstein statistics, and the structure is frozen at every temperature. Anharmonicity, the long free paths of sound waves, any electrons' heat and a film's interfaces are left out.", "known_error": "It usually reads low, and it failed its check on films. For about 55 bulk oxide glasses at room temperature, it gave a median 0.8 of the measured value, and 0.65 to 1.1 for eight in ten. About a quarter of those were measured as diffusivities, which we multiplied by our own heat capacities. For 19 oxide and nitride films the median was 0.8 too, but that range was 0.5 to 1.6, and it predicted the changes between one laboratory's films no better than assuming none. In–Zn and In–Ga–Zn oxides read 0.45 to 0.75, and no oxide of Hf or Zr could be checked. Other temperatures are nearly unchecked, and the cold values can be much lower still, as Si₃N₄'s was at 100 K.", "at_300_k_w_per_m_k": 0.812, "along_x_y_and_z_at_300_k_w_per_m_k": [0.79, 0.784, 0.863], "by_temperature_w_per_m_k": {"100 K": 0.408, "150 K": 0.564, "200 K": 0.673, "250 K": 0.752, "300 K": 0.812, "400 K": 0.898, "500 K": 0.953, "600 K": 0.99}}, "dielectric_response": {"method": "Perturbation theory in r²SCAN+rVV10 by our DFT code, on a shifted 2×2×2 mesh, with the ions' part from the harmonic modes at Γ. One soft mode can dominate that part in a cell.", "known_error": "These weren't themselves checked against measurements. In 356 oxide cells both constants were a median 2% above those of a method in VASP, whose static constant erred by about 25% against measured oxides. That one was 1.6 to 1.8 times too high for five of nine films with much La or Zr, and only 0.4 to 0.6 of the four highest measured constants, those of Nb₂O₅, SrTa₂O₆, LaLuO₃ and a bismuth borate.", "electronic_dielectric_constant": 2.46, "static_dielectric_constant": 6.97, "mean_born_charges_e": {"O": -1.68, "P": 3.52, "Si": 3.35, "Y": 3.64}}, "run_times": ["r²SCAN+rVV10 relaxation, perturbation theory with a field and Allen–Feldman sums in our DFT code (103 atoms): 423 s on 16 vCPUs (AMD EPYC)."]}